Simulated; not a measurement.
{"what": "Modifying a surface, as before an etch: added N, on bare Ru(10-10)", "coverage": "1 N atom in the cell, which is 1.1 per nm², or 1/8 for each (1×1) cell of the unreconstructed face", "series": "The coverage changes, through 1, 2, 4, 6, 8, 12 and 16 in the cell.", "method": "Plane-wave PAW DFT in our DFT code, with a smooth cutoff centred on 570 eV, a shifted 3×4 mesh, a dipole correction, and Gaussian smearing of 0.2 eV, extrapolated to zero. Slabs and gases were relaxed in r²SCAN+rVV10. RPBE and rev-vdW-DF2 are single points on the r²SCAN+rVV10 structures and lattice, and of those only rev-vdW-DF2 has dispersion. The cell keeps the untreated lattice, so a modified layer can be strained. Energies have no zero-point, thermal or spin–orbit terms, and none is a barrier. Each slab's energy had a search for lower electronic states, spin-polarised ones included. Each gas is the lowest of a few shapes, in each functional's own lowest spin, which needn't be the measured ground state.", "starting_surface": "Ru₆₄, over 91.7 Å². The slab was cut from the bulk crystal, with 8 atomic layers. The lowest 2 are held at the bulk's places.", "search": "Basin hopping with short anneals, on the learned potentials PET-MAD-XS and PET-MAD-S (1.6), which have no spin, tried 6,377 structures, with the added atoms on the surface, in its bonds and beneath it. The lowest structures with other added elements were also tried here, first on a learned potential. The surface's own atoms could move, but none was added or lost. A structure didn't count if a molecule had come off, if two like added atoms had bonded, if one lay among the held atoms, or if it stood over 6 Å above the starting top. DFT calculated 2 of them and relaxed 2, with PET-MAD-S choosing the optimiser's steps. The lowest in this cell needn't be the real surface's form, nor one that it can reach.", "known_errors": "This kind's check against measurements passed for structures, and missed for energies and levels. In r²SCAN+rVV10, 25 bond lengths of adatoms on metals, Si and Ge were off by a mean 1.3% (0.03 Å), and the commonest site was right in all 30 layers, though for I on Ni(100) the lowest structure was a rebuilt one, and not the measured overlayer. It overbound H, O, Cl and I on metals by a mean 12% of the bond to the free atom (0.41 eV in 14 cases, against a mark of 8%), and by 28% in the four with a halogen. On those 14, rev-vdW-DF2 erred by 12% and RPBE by 5%. They take the lowest calculated coverage, which can be below the measured one. In r²SCAN+rVV10, eight changes of a work function, ionisation energy or electron affinity were off by a mean 38% (0.51 eV, against a mark of 25%), and 11 of 12 measured signs were right. The largest error was 87% (2.6 eV), for O on diamond, where the search found a rebuilt layer that the real surface needn't have. Against nine measured enthalpies of reactions among main-group gases, the bare electronic energies were off by a mean 2% (0.16 eV) in r²SCAN+rVV10, 8% in RPBE, 5% in rev-vdW-DF2 and 2% in HSE06. Against four of tungsten's fluorides, which also lack spin–orbit coupling, r²SCAN+rVV10 overbound by a mean 7% (0.9 eV). Removal energies haven't been checked against measurements, and aren't etch rates. They can jump by several eV between coverages, with how well the hole heals. Of about 1,600 whose remaining atoms another calculation also reached, a fifth were over 10% lower with the rest in its lowest known form. RPBE's removal energies can be far below the others'. In one test each on Si, TiN and HfO₂, relaxing the slabs in RPBE at its own volume raised them by 1, 5 and 19% (up to 0.65 eV), which closed under a fifth of that difference. A second search, twice as hard and from another seed, ended over 0.05 eV a cell above or below the first in 3 of 78 plain overlayers, and in 33 of 76 rebuilt layers. Those 33 differed by a median 3% of the mean reaction energy (0.04 eV), and four by over 10%. On the same structures and one k-point, VASP differed from our DFT code by a mean 0.7% in both 173 reaction energies (0.01 eV) and 100 removal energies (0.03 eV).", "doubts": ["Some of these results are doubtful; see the notes after them."], "lowest_structure_in_r²SCAN+rVV10": "The added atoms lie on the surface, and break none of its back bonds.", "reaction_energies_eV (negative is downhill)": [{"reaction": "1/2 N₂(g) → N(surface)", "mean_from_the_starting_surface": {"r²SCAN+rVV10": -0.77, "RPBE": -0.29, "rev-vdW-DF2": -0.75}, "methods_on_its_sign": "they agree"}, {"reaction": "N(g) → N(surface)", "mean_from_the_starting_surface": {"r²SCAN+rVV10": -5.56, "RPBE": -5.35, "rev-vdW-DF2": -5.9}, "methods_on_its_sign": "they agree"}, {"reaction": "NH₃(g) → N(surface) + 3/2 H₂(g)", "mean_from_the_starting_surface": {"r²SCAN+rVV10": 0.23, "RPBE": 0.51, "rev-vdW-DF2": 0.1}, "methods_on_its_sign": "they agree"}], "taking_off_an_atom": {"about": "The energy to take one atom of the surface into the gas, alone or with ligands from within 5 Å. PET-MAD-S ranked up to 12 unlike atoms that have enough within that reach, mostly with only their own and the nearest others, and DFT relaxed what the easiest of those left behind. That had no further search, so each value is an upper bound on its reaction's energy in this cell. A lone atom was taken from a modified site. Bonds and moves are net changes, since a like atom can drop into the hole. Only these products were tried.", "from_this_surface": [{"leaves_as": "Ru(g)", "its_unpaired_electrons_in_r²SCAN+rVV10": 4, "energy_eV": {"r²SCAN+rVV10": 8.18, "RPBE": 7.14, "rev-vdW-DF2": 8.52}, "methods_on_the_sign": "they agree", "bonds_cut": {"Ru–Ru": 8, "Ru–N": 1}, "atoms_tried": 2, "largest_move_of_the_rest_Å": 0.31, "doubts": ["Some of these results are doubtful; see the notes after them."], "notes_on_the_results": {"doubts": ["It's magnetic in r²SCAN+rVV10 (12.3 μB over all atoms) but hardly or not at all in RPBE, so that may be r²SCAN's known excess of magnetism.", "In r²SCAN+rVV10 the program warned of: unconfirmed state.", "In RPBE the program warned of: unconfirmed state.", "In rev-vdW-DF2 the program warned of: unconfirmed state."]}}], "from_the_starting_surface": [{"leaves_as": "Ru(g)", "its_unpaired_electrons_in_r²SCAN+rVV10": 4, "energy_eV": {"r²SCAN+rVV10": 7.91, "RPBE": 6.92, "rev-vdW-DF2": 8.22}, "methods_on_the_sign": "they agree", "bonds_cut": {"Ru–Ru": 8}, "atoms_tried": 3, "largest_move_of_the_rest_Å": 0.07, "doubts": ["Some of these results are doubtful; see the notes after them."], "notes_on_the_results": {"doubts": ["It's magnetic in r²SCAN+rVV10 (13.0 μB over all atoms) but hardly or not at all in RPBE, so that may be r²SCAN's known excess of magnetism.", "In r²SCAN+rVV10 the program warned of: unconfirmed state.", "In RPBE the program warned of: unconfirmed state.", "In rev-vdW-DF2 the program warned of: unconfirmed state."]}}]}, "the_modified_layer": {"about": "All in r²SCAN+rVV10, as means over each group. For the surface's own atoms, two numbers are the values before and after the modification. Bonds are judged by distance. A back bond joins two of the starting surface's atoms, other than H and terminal groups, and counts as broken once it's 25% longer or another atom has gone into it. ICOHP (more negative for a stronger covalent bond, and not a bond energy) and the bond order ICOBI come from our DFT code's own, still provisional projection, and compare only between bonds of the same elements. Bader's charges are left out where their basins are in doubt. Löwdin's depend on the projection, and show only trends.", "added_atoms": [{"atoms": "1 N, bonded to 3 Ru", "height_over_those_Å": 1.08, "Bader_charge_e": -0.9, "Löwdin_charge_e": -0.61, "N–Ru": {"length_Å": 1.926, "range_Å": [1.9, 1.97], "ICOHP_eV": -4.97, "ICOBI": 0.76}}], "lowest_and_highest_added_atom_over_the_starting_top_Å": [0.91, 0.91], "mean_distance_to_the_nearest_like_added_atom_Å": {"N": 8.5}, "the_surface's_atoms": [{"atoms": "3 Ru, bonded to 1 N of the added atoms", "rise_Å": 0.06, "Bader_charge_e": [-0.04, 0.26], "change_of_Löwdin_charge_e": 0.18, "size_of_the_Hirshfeld_moment_μB": [0.5, 0.16], "back_bonds_an_atom": {"before": 8.7, "kept": 8.7}, "kept_back_bonds": {"to": "Ru", "length_Å": [2.633, 2.671], "ICOHP_eV": [-1.61, -1.39], "ICOBI": [0.367, 0.31]}}], "broken_back_bonds_in_the_cell": 0, "the_cell's_net_and_summed_absolute_moments_μB": {"before": [-0.0, 13.8], "after": [0.0, 13.0], "note": "6.7 of that last sum lies on the held atoms at the slab's back, and not in the modified layer."}}, "levels_eV": {"work_function_before_and_after": {"r²SCAN+rVV10": [4.86, 5.0], "RPBE": [4.57, 4.71], "rev-vdW-DF2": [5.01, 5.16]}, "its_change": {"r²SCAN+rVV10": 0.14, "RPBE": 0.15, "rev-vdW-DF2": 0.14}}, "other_structures": {"others_that_r²SCAN+rVV10_relaxed_to_within_0.01_to_0.2_eV_a_cell": 1, "some_with_other_sites_or_bonds (which needn't be the next lowest)": [{"r²SCAN+rVV10_energy_above_this_one_eV_a_cell": 0.02, "added_atoms": "1 N bonded to 4 Ru. Broken bonds of the surface's own: 0."}]}, "structure": {"about": "Relaxed in r²SCAN+rVV10, in Cartesian Å, and without its 32 deepest atoms.", "cell": [[10.788, 0.0, 0.0], [0.0, 8.504, 0.0], [0.0, 0.0, 27.0]], "added": ["N 9.44 4.09 10.55"], "others": ["Ru 0.09 3.17 9.70", "Ru 8.00 3.17 9.70", "Ru 8.08 7.47 9.64", "Ru 0.01 7.47 9.64", "Ru 2.69 3.19 9.64", "Ru 5.41 3.19 9.64", "Ru 2.71 7.43 9.64", "Ru 5.38 7.43 9.64", "Ru 9.44 5.31 9.01", "Ru 6.72 1.06 8.96", "Ru 1.37 1.06 8.96", "Ru 4.05 5.31 8.96", "Ru 4.05 1.07 8.96", "Ru 9.44 1.04 8.95", "Ru 6.71 5.33 8.95", "Ru 1.38 5.33 8.95", "Ru 9.44 7.44 7.42", "Ru 4.05 7.44 7.42", "Ru 6.74 3.18 7.42", "Ru 1.35 3.18 7.42", "Ru 4.05 3.19 7.41", "Ru 1.35 7.44 7.41", "Ru 6.75 7.44 7.41", "Ru 9.44 3.18 7.40", "Ru 8.10 5.31 6.67", "Ru 10.78 5.31 6.67", "Ru 8.09 1.07 6.65", "Ru 0.00 1.07 6.65", "Ru 5.40 5.32 6.65", "Ru 2.69 5.32 6.65", "Ru 5.39 1.06 6.65", "Ru 2.70 1.06 6.65"]}, "notes_on_the_results": {"doubts": ["It's magnetic in r²SCAN+rVV10 (13.0 μB over all atoms) but hardly or not at all in RPBE, so that may be r²SCAN's known excess of magnetism.", "Of the starting surface: It's magnetic in r²SCAN+rVV10 (13.8 μB over all atoms) but hardly or not at all in RPBE, so that may be r²SCAN's known excess of magnetism."]}, "run_times": ["r²SCAN+rVV10 relaxation of the starting surface in our DFT code, with other functionals' single points (64 atoms): 5,924 s on 16 vCPUs (AMD EPYC).", "r²SCAN+rVV10 relaxations of a gas in our DFT code, with other functionals' single points, 5 runs (1 to 4 atoms): 29 to 407 s each on 8 vCPUs (AMD EPYC, Intel Xeon).", "relaxations with the treatment undone, on the learned potential PET-MAD-S (1.6): 16 s on 32 vCPUs (AMD EPYC).", "r²SCAN+rVV10 relaxations of the surfaces that products leave behind, in our DFT code, with other functionals' single points, 2 runs (63 to 64 atoms): 2,002 to 7,946 s each on 32 vCPUs (AMD EPYC, Intel Xeon).", "basin hopping on the learned potentials PET-MAD-XS and PET-MAD-S (1.6), 2 runs (65 atoms): 475 to 716 s each on 16 vCPUs (AMD EPYC, Intel Xeon).", "r²SCAN+rVV10 relaxations of a coverage's candidates in our DFT code, with other functionals' single points (65 atoms): 10,211 s on 32 vCPUs (Intel Xeon).", "relaxations with a learned potential, and not DFT (65 atoms): 1 s on one shared H100."]}